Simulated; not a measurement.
{"series": "Core levels after adsorption of BuPO3H2 on hydroxylated crystalline oxides", "what_changes": "the oxide", "about": "These values are gathered from the members' own records, and the series may have further members that aren't given here. A pair of members is compared in the methods that have both. The methods disagree on it if two put it in opposite orders, each by more than any stated margin, and it's otherwise too close to tell if one is within that margin. Signs are counted likewise. A percentage is null where the mean size is within the margin. Agreement between methods doesn't show that they're right.", "quantities": [{"quantity": "P 2p3/2 binding energy from the clean face's vacuum level, in eV", "methods_and_checks": ["Plane-wave PAW DFT in VASP 6.6.1, as the difference of total energies with and without a core hole, corrected on a surface for the hole's periodic images. Each functional takes the same structure, which r²SCAN+rVV10 in our DFT code relaxed, mostly from a learned potential's proposal. Each element's binding energies are tied to one measured line, so the functionals' agreement on their size shows little, and it's their changes between members that test them. The runs have a frozen core, and on our test molecules r²SCAN's 2p shifts of Al, Si, P and S were on average 6 to 7% larger than all-electron PySCF's, by up to 0.6 eV, and some metals' were off by as large a share or more. A small shift whose initial- and final-state parts nearly cancel can be off by a larger one. A member with unlike atoms of an element gives the sort that its note names. Unless the quantity names an element, that atom can be of another element from one member to the next, as the one that binds comes first. Outside metals each face has its own zero, its vacuum level, so a change of binding energy between faces includes that of their potentials, and spectra wouldn't show it as it stands. Members can differ in their site and coverage, and their own records have the known errors."], "members": [{"member": "hydroxylated α-Al₂O₃(0001), with 15.3 bridging OH per nm²", "note": "2p3/2 of P in BuPO3H2 (which has no bond to the surface), bonded to 3 O and C; its sort is unchecked against measurements", "r²SCAN": 137.56, "HSE06": 137.66, "PBEsol": 137.3}, {"member": "α-cristobalite SiO₂(101) with 4.9 single silanols per nm²", "note": "2p3/2 of P in BuPO3H2 (which has no bond to the surface), bonded to 3 O and C; its sort is unchecked against measurements", "r²SCAN": 139.24, "HSE06": 139.35, "PBEsol": 138.96}, {"member": "hydroxylated anatase TiO₂(001), with 4.7 terminal OH per nm²", "note": "2p3/2 of P in BuPO3H2, bonded to 3 O and C; its sort is unchecked against measurements", "r²SCAN": 139.16, "HSE06": 139.32, "PBEsol": 138.83}, {"member": "hydroxylated monoclinic ZrO₂(-111), with 4.5 bridging OH per nm²", "note": "2p3/2 of P in BuPO3H2, bonded to 3 O and C; its own record has a doubt; its sort is unchecked against measurements", "r²SCAN": 138.33, "HSE06": 138.46, "PBEsol": 138.05}, {"member": "hydroxylated monoclinic HfO₂(-111), with 2.3 terminal OH and 2.3 bridging OH per nm²", "note": "2p3/2 of P in BuPO3H2, bonded to 3 O and C; its sort is unchecked against measurements", "r²SCAN": 138.53, "HSE06": 138.65, "PBEsol": 138.24}], "agreement": {"margin": 0.1, "all methods": {"on_each_member's_sign": {"agree": 5, "disagree": 0}, "on_each_pair's_order": {"agree": 9, "disagree": 0, "too_close_to_tell": 1}}, "HSE06 against r²SCAN": {"on_each_member's_sign": {"agree": 5, "disagree": 0}, "on_each_pair's_order": {"agree": 9, "disagree": 0, "too_close_to_tell": 1}, "mean_difference": 0.124, "mean_absolute_difference_as_percent_of_the_mean_size": 0.1, "mean_absolute_difference_in_changes_between_members_as_percent_of_their_mean_size": 3.3}, "PBEsol against r²SCAN": {"on_each_member's_sign": {"agree": 5, "disagree": 0}, "on_each_pair's_order": {"agree": 9, "disagree": 0, "too_close_to_tell": 1}, "mean_difference": -0.288, "mean_absolute_difference_as_percent_of_the_mean_size": 0.2, "mean_absolute_difference_in_changes_between_members_as_percent_of_their_mean_size": 3.6}}}, {"quantity": "shift from free BuPO3H2's P bonded to 3 O and C, in eV", "methods_and_checks": ["Plane-wave PAW DFT in VASP 6.6.1, as the difference of total energies with and without a core hole, corrected on a surface for the hole's periodic images. Each functional takes the same structure, which r²SCAN+rVV10 in our DFT code relaxed, mostly from a learned potential's proposal. Each element's binding energies are tied to one measured line, so the functionals' agreement on their size shows little, and it's their changes between members that test them. The runs have a frozen core, and on our test molecules r²SCAN's 2p shifts of Al, Si, P and S were on average 6 to 7% larger than all-electron PySCF's, by up to 0.6 eV, and some metals' were off by as large a share or more. A small shift whose initial- and final-state parts nearly cancel can be off by a larger one. A member with unlike atoms of an element gives the sort that its note names. Unless the quantity names an element, that atom can be of another element from one member to the next, as the one that binds comes first. Outside metals each face has its own zero, its vacuum level, so a change of binding energy between faces includes that of their potentials, and spectra wouldn't show it as it stands. Members can differ in their site and coverage, and their own records have the known errors."], "members": [{"member": "hydroxylated α-Al₂O₃(0001), with 15.3 bridging OH per nm²", "note": "2p3/2 of P in BuPO3H2 (which has no bond to the surface), bonded to 3 O and C; counted from free BuPO3H2's P bonded to 3 O and C; its sort is unchecked against measurements", "r²SCAN": -1.7, "HSE06": -1.71, "PBEsol": -1.72}, {"member": "α-cristobalite SiO₂(101) with 4.9 single silanols per nm²", "note": "2p3/2 of P in BuPO3H2 (which has no bond to the surface), bonded to 3 O and C; counted from free BuPO3H2's P bonded to 3 O and C; its sort is unchecked against measurements", "r²SCAN": -0.01, "HSE06": -0.01, "PBEsol": -0.07}, {"member": "hydroxylated anatase TiO₂(001), with 4.7 terminal OH per nm²", "note": "2p3/2 of P in BuPO3H2, bonded to 3 O and C; counted from free BuPO3H2's P bonded to 3 O and C; its sort is unchecked against measurements", "r²SCAN": -0.09, "HSE06": -0.04, "PBEsol": -0.19}, {"member": "hydroxylated monoclinic ZrO₂(-111), with 4.5 bridging OH per nm²", "note": "2p3/2 of P in BuPO3H2, bonded to 3 O and C; counted from free BuPO3H2's P bonded to 3 O and C; its own record has a doubt; its sort is unchecked against measurements", "r²SCAN": -0.92, "HSE06": -0.91, "PBEsol": -0.98}, {"member": "hydroxylated monoclinic HfO₂(-111), with 2.3 terminal OH and 2.3 bridging OH per nm²", "note": "2p3/2 of P in BuPO3H2, bonded to 3 O and C; counted from free BuPO3H2's P bonded to 3 O and C; its sort is unchecked against measurements", "r²SCAN": -0.72, "HSE06": -0.72, "PBEsol": -0.79}], "agreement": {"margin": 0.1, "all methods": {"on_each_member's_sign": {"agree": 3, "disagree": 0, "too_close_to_tell": 2}, "on_each_pair's_order": {"agree": 9, "disagree": 0, "too_close_to_tell": 1}}, "HSE06 against r²SCAN": {"on_each_member's_sign": {"agree": 3, "disagree": 0, "too_close_to_tell": 2}, "on_each_pair's_order": {"agree": 9, "disagree": 0, "too_close_to_tell": 1}, "mean_difference": 0.01, "mean_absolute_difference_as_percent_of_the_mean_size": 2.0, "mean_absolute_difference_in_changes_between_members_as_percent_of_their_mean_size": 3.1}, "PBEsol against r²SCAN": {"on_each_member's_sign": {"agree": 3, "disagree": 0, "too_close_to_tell": 2}, "on_each_pair's_order": {"agree": 9, "disagree": 0, "too_close_to_tell": 1}, "mean_difference": -0.062, "mean_absolute_difference_as_percent_of_the_mean_size": 9.0, "mean_absolute_difference_in_changes_between_members_as_percent_of_their_mean_size": 4.0}}}, {"quantity": "O 1s binding energy from the clean face's vacuum level, in eV", "methods_and_checks": ["Plane-wave PAW DFT in VASP 6.6.1, as the difference of total energies with and without a core hole, corrected on a surface for the hole's periodic images. Each functional takes the same structure, which r²SCAN+rVV10 in our DFT code relaxed, mostly from a learned potential's proposal. Each element's binding energies are tied to one measured line, so the functionals' agreement on their size shows little, and it's their changes between members that test them. The runs have a frozen core, and on our test molecules r²SCAN's 2p shifts of Al, Si, P and S were on average 6 to 7% larger than all-electron PySCF's, by up to 0.6 eV, and some metals' were off by as large a share or more. A small shift whose initial- and final-state parts nearly cancel can be off by a larger one. A member with unlike atoms of an element gives the sort that its note names. Unless the quantity names an element, that atom can be of another element from one member to the next, as the one that binds comes first. Outside metals each face has its own zero, its vacuum level, so a change of binding energy between faces includes that of their potentials, and spectra wouldn't show it as it stands. Members can differ in their site and coverage, and their own records have the known errors."], "members": [{"member": "hydroxylated α-Al₂O₃(0001), with 15.3 bridging OH per nm²", "note": "1s of O in BuPO3H2 (which has no bond to the surface), bonded to P; its sort is unchecked against measurements", "r²SCAN": 535.22, "HSE06": 535.17, "PBEsol": 535.3}, {"member": "α-cristobalite SiO₂(101) with 4.9 single silanols per nm²", "note": "1s of O in BuPO3H2 (which has no bond to the surface), bonded to P; its sort is unchecked against measurements", "r²SCAN": 536.91, "HSE06": 536.88, "PBEsol": 536.97}, {"member": "hydroxylated anatase TiO₂(001), with 4.7 terminal OH per nm²", "note": "1s of O in BuPO3H2, bonded to P, and to Ti of the surface; its sort is unchecked against measurements", "r²SCAN": 537.02, "HSE06": 537.06, "PBEsol": 537.0}, {"member": "hydroxylated monoclinic ZrO₂(-111), with 4.5 bridging OH per nm²", "note": "1s of O in BuPO3H2, bonded to P, and to Zr of the surface; its own record has a doubt; its sort is unchecked against measurements", "r²SCAN": 536.09, "HSE06": 536.09, "PBEsol": 536.13}, {"member": "hydroxylated monoclinic HfO₂(-111), with 2.3 terminal OH and 2.3 bridging OH per nm²", "note": "1s of O in BuPO3H2, bonded to P, and to Hf of the surface; its sort is unchecked against measurements", "r²SCAN": 536.43, "HSE06": 536.41, "PBEsol": 536.46}], "agreement": {"margin": 0.1, "all methods": {"on_each_member's_sign": {"agree": 5, "disagree": 0}, "on_each_pair's_order": {"agree": 9, "disagree": 0, "too_close_to_tell": 1}}, "HSE06 against r²SCAN": {"on_each_member's_sign": {"agree": 5, "disagree": 0}, "on_each_pair's_order": {"agree": 10, "disagree": 0}, "mean_difference": -0.012, "mean_absolute_difference_as_percent_of_the_mean_size": 0.0, "mean_absolute_difference_in_changes_between_members_as_percent_of_their_mean_size": 4.8}, "PBEsol against r²SCAN": {"on_each_member's_sign": {"agree": 5, "disagree": 0}, "on_each_pair's_order": {"agree": 9, "disagree": 0, "too_close_to_tell": 1}, "mean_difference": 0.038, "mean_absolute_difference_as_percent_of_the_mean_size": 0.0, "mean_absolute_difference_in_changes_between_members_as_percent_of_their_mean_size": 5.2}}}, {"quantity": "shift from free BuPO3H2's O bonded to P, in eV", "methods_and_checks": ["Plane-wave PAW DFT in VASP 6.6.1, as the difference of total energies with and without a core hole, corrected on a surface for the hole's periodic images. Each functional takes the same structure, which r²SCAN+rVV10 in our DFT code relaxed, mostly from a learned potential's proposal. Each element's binding energies are tied to one measured line, so the functionals' agreement on their size shows little, and it's their changes between members that test them. The runs have a frozen core, and on our test molecules r²SCAN's 2p shifts of Al, Si, P and S were on average 6 to 7% larger than all-electron PySCF's, by up to 0.6 eV, and some metals' were off by as large a share or more. A small shift whose initial- and final-state parts nearly cancel can be off by a larger one. A member with unlike atoms of an element gives the sort that its note names. Unless the quantity names an element, that atom can be of another element from one member to the next, as the one that binds comes first. Outside metals each face has its own zero, its vacuum level, so a change of binding energy between faces includes that of their potentials, and spectra wouldn't show it as it stands. Members can differ in their site and coverage, and their own records have the known errors."], "members": [{"member": "hydroxylated α-Al₂O₃(0001), with 15.3 bridging OH per nm²", "note": "1s of O in BuPO3H2 (which has no bond to the surface), bonded to P; counted from free BuPO3H2's O bonded to P; its sort is unchecked against measurements", "r²SCAN": -1.5, "HSE06": -1.53, "PBEsol": -1.52}, {"member": "α-cristobalite SiO₂(101) with 4.9 single silanols per nm²", "note": "1s of O in BuPO3H2 (which has no bond to the surface), bonded to P; counted from free BuPO3H2's O bonded to P; its sort is unchecked against measurements", "r²SCAN": 0.2, "HSE06": 0.18, "PBEsol": 0.15}, {"member": "hydroxylated anatase TiO₂(001), with 4.7 terminal OH per nm²", "note": "1s of O in BuPO3H2, bonded to P, and to Ti of the surface; counted from free BuPO3H2's O bonded to P; its sort is unchecked against measurements", "r²SCAN": 0.3, "HSE06": 0.36, "PBEsol": 0.17}, {"member": "hydroxylated monoclinic ZrO₂(-111), with 4.5 bridging OH per nm²", "note": "1s of O in BuPO3H2, bonded to P, and to Zr of the surface; counted from free BuPO3H2's O bonded to P; its own record has a doubt; its sort is unchecked against measurements", "r²SCAN": -0.62, "HSE06": -0.61, "PBEsol": -0.69}, {"member": "hydroxylated monoclinic HfO₂(-111), with 2.3 terminal OH and 2.3 bridging OH per nm²", "note": "1s of O in BuPO3H2, bonded to P, and to Hf of the surface; counted from free BuPO3H2's O bonded to P; its sort is unchecked against measurements", "r²SCAN": -0.29, "HSE06": -0.3, "PBEsol": -0.36}], "agreement": {"margin": 0.1, "all methods": {"on_each_member's_sign": {"agree": 5, "disagree": 0}, "on_each_pair's_order": {"agree": 9, "disagree": 0, "too_close_to_tell": 1}}, "HSE06 against r²SCAN": {"on_each_member's_sign": {"agree": 5, "disagree": 0}, "on_each_pair's_order": {"agree": 9, "disagree": 0, "too_close_to_tell": 1}, "mean_difference": 0.002, "mean_absolute_difference_as_percent_of_the_mean_size": 4.5, "mean_absolute_difference_in_changes_between_members_as_percent_of_their_mean_size": 4.8}, "PBEsol against r²SCAN": {"on_each_member's_sign": {"agree": 5, "disagree": 0}, "on_each_pair's_order": {"agree": 9, "disagree": 0, "too_close_to_tell": 1}, "mean_difference": -0.068, "mean_absolute_difference_as_percent_of_the_mean_size": 11.7, "mean_absolute_difference_in_changes_between_members_as_percent_of_their_mean_size": 5.4}}}, {"quantity": "C 1s binding energy from the clean face's vacuum level, in eV", "methods_and_checks": ["Plane-wave PAW DFT in VASP 6.6.1, as the difference of total energies with and without a core hole, corrected on a surface for the hole's periodic images. Each functional takes the same structure, which r²SCAN+rVV10 in our DFT code relaxed, mostly from a learned potential's proposal. Each element's binding energies are tied to one measured line, so the functionals' agreement on their size shows little, and it's their changes between members that test them. The runs have a frozen core, and on our test molecules r²SCAN's 2p shifts of Al, Si, P and S were on average 6 to 7% larger than all-electron PySCF's, by up to 0.6 eV, and some metals' were off by as large a share or more. A small shift whose initial- and final-state parts nearly cancel can be off by a larger one. A member with unlike atoms of an element gives the sort that its note names. Unless the quantity names an element, that atom can be of another element from one member to the next, as the one that binds comes first. Outside metals each face has its own zero, its vacuum level, so a change of binding energy between faces includes that of their potentials, and spectra wouldn't show it as it stands. Members can differ in their site and coverage, and their own records have the known errors."], "members": [{"member": "hydroxylated α-Al₂O₃(0001), with 15.3 bridging OH per nm²", "note": "1s of C in BuPO3H2 (which has no bond to the surface), bonded to 2 H, C and P; its sort is unchecked against measurements", "r²SCAN": 289.55, "HSE06": 289.62, "PBEsol": 289.59}, {"member": "α-cristobalite SiO₂(101) with 4.9 single silanols per nm²", "note": "1s of C in BuPO3H2 (which has no bond to the surface), bonded to 2 H, C and P; its sort is unchecked against measurements", "r²SCAN": 290.75, "HSE06": 290.82, "PBEsol": 290.78}, {"member": "hydroxylated anatase TiO₂(001), with 4.7 terminal OH per nm²", "note": "1s of C in BuPO3H2, bonded to 2 H, C and P; its sort is unchecked against measurements", "r²SCAN": 290.68, "HSE06": 290.79, "PBEsol": 290.68}, {"member": "hydroxylated monoclinic ZrO₂(-111), with 4.5 bridging OH per nm²", "note": "1s of C in BuPO3H2, bonded to 2 H, C and P; its own record has a doubt; its sort is unchecked against measurements", "r²SCAN": 290.23, "HSE06": 290.32, "PBEsol": 290.25}, {"member": "hydroxylated monoclinic HfO₂(-111), with 2.3 terminal OH and 2.3 bridging OH per nm²", "note": "1s of C in BuPO3H2, bonded to 2 H, C and P; its sort is unchecked against measurements", "r²SCAN": 290.2, "HSE06": 290.28, "PBEsol": 290.22}], "agreement": {"margin": 0.1, "all methods": {"on_each_member's_sign": {"agree": 5, "disagree": 0}, "on_each_pair's_order": {"agree": 8, "disagree": 0, "too_close_to_tell": 2}}, "HSE06 against r²SCAN": {"on_each_member's_sign": {"agree": 5, "disagree": 0}, "on_each_pair's_order": {"agree": 8, "disagree": 0, "too_close_to_tell": 2}, "mean_difference": 0.084, "mean_absolute_difference_as_percent_of_the_mean_size": 0.0, "mean_absolute_difference_in_changes_between_members_as_percent_of_their_mean_size": 3.5}, "PBEsol against r²SCAN": {"on_each_member's_sign": {"agree": 5, "disagree": 0}, "on_each_pair's_order": {"agree": 8, "disagree": 0, "too_close_to_tell": 2}, "mean_difference": 0.022, "mean_absolute_difference_as_percent_of_the_mean_size": 0.0, "mean_absolute_difference_in_changes_between_members_as_percent_of_their_mean_size": 3.1}}}, {"quantity": "shift from free BuPO3H2's C bonded to 2 H, C and P, in eV", "methods_and_checks": ["Plane-wave PAW DFT in VASP 6.6.1, as the difference of total energies with and without a core hole, corrected on a surface for the hole's periodic images. Each functional takes the same structure, which r²SCAN+rVV10 in our DFT code relaxed, mostly from a learned potential's proposal. Each element's binding energies are tied to one measured line, so the functionals' agreement on their size shows little, and it's their changes between members that test them. The runs have a frozen core, and on our test molecules r²SCAN's 2p shifts of Al, Si, P and S were on average 6 to 7% larger than all-electron PySCF's, by up to 0.6 eV, and some metals' were off by as large a share or more. A small shift whose initial- and final-state parts nearly cancel can be off by a larger one. A member with unlike atoms of an element gives the sort that its note names. Unless the quantity names an element, that atom can be of another element from one member to the next, as the one that binds comes first. Outside metals each face has its own zero, its vacuum level, so a change of binding energy between faces includes that of their potentials, and spectra wouldn't show it as it stands. Members can differ in their site and coverage, and their own records have the known errors."], "members": [{"member": "hydroxylated α-Al₂O₃(0001), with 15.3 bridging OH per nm²", "note": "1s of C in BuPO3H2 (which has no bond to the surface), bonded to 2 H, C and P; counted from free BuPO3H2's C bonded to 2 H, C and P; its sort is unchecked against measurements", "r²SCAN": -1.3, "HSE06": -1.3, "PBEsol": -1.33}, {"member": "α-cristobalite SiO₂(101) with 4.9 single silanols per nm²", "note": "1s of C in BuPO3H2 (which has no bond to the surface), bonded to 2 H, C and P; counted from free BuPO3H2's C bonded to 2 H, C and P; its sort is unchecked against measurements", "r²SCAN": -0.1, "HSE06": -0.09, "PBEsol": -0.13}, {"member": "hydroxylated anatase TiO₂(001), with 4.7 terminal OH per nm²", "note": "1s of C in BuPO3H2, bonded to 2 H, C and P; counted from free BuPO3H2's C bonded to 2 H, C and P; its sort is unchecked against measurements", "r²SCAN": -0.17, "HSE06": -0.12, "PBEsol": -0.24}, {"member": "hydroxylated monoclinic ZrO₂(-111), with 4.5 bridging OH per nm²", "note": "1s of C in BuPO3H2, bonded to 2 H, C and P; counted from free BuPO3H2's C bonded to 2 H, C and P; its own record has a doubt; its sort is unchecked against measurements", "r²SCAN": -0.61, "HSE06": -0.59, "PBEsol": -0.67}, {"member": "hydroxylated monoclinic HfO₂(-111), with 2.3 terminal OH and 2.3 bridging OH per nm²", "note": "1s of C in BuPO3H2, bonded to 2 H, C and P; counted from free BuPO3H2's C bonded to 2 H, C and P; its sort is unchecked against measurements", "r²SCAN": -0.65, "HSE06": -0.63, "PBEsol": -0.7}], "agreement": {"margin": 0.1, "all methods": {"on_each_member's_sign": {"agree": 4, "disagree": 0, "too_close_to_tell": 1}, "on_each_pair's_order": {"agree": 8, "disagree": 0, "too_close_to_tell": 2}}, "HSE06 against r²SCAN": {"on_each_member's_sign": {"agree": 4, "disagree": 0, "too_close_to_tell": 1}, "on_each_pair's_order": {"agree": 8, "disagree": 0, "too_close_to_tell": 2}, "mean_difference": 0.02, "mean_absolute_difference_as_percent_of_the_mean_size": 3.5, "mean_absolute_difference_in_changes_between_members_as_percent_of_their_mean_size": 3.8}, "PBEsol against r²SCAN": {"on_each_member's_sign": {"agree": 4, "disagree": 0, "too_close_to_tell": 1}, "on_each_pair's_order": {"agree": 8, "disagree": 0, "too_close_to_tell": 2}, "mean_difference": -0.048, "mean_absolute_difference_as_percent_of_the_mean_size": 8.5, "mean_absolute_difference_in_changes_between_members_as_percent_of_their_mean_size": 3.8}}}, {"quantity": "shift from free BuPO3H2's O bonded to H and P, in eV", "methods_and_checks": ["Plane-wave PAW DFT in VASP 6.6.1, as the difference of total energies with and without a core hole, corrected on a surface for the hole's periodic images. Each functional takes the same structure, which r²SCAN+rVV10 in our DFT code relaxed, mostly from a learned potential's proposal. Each element's binding energies are tied to one measured line, so the functionals' agreement on their size shows little, and it's their changes between members that test them. The runs have a frozen core, and on our test molecules r²SCAN's 2p shifts of Al, Si, P and S were on average 6 to 7% larger than all-electron PySCF's, by up to 0.6 eV, and some metals' were off by as large a share or more. A small shift whose initial- and final-state parts nearly cancel can be off by a larger one. A member with unlike atoms of an element gives the sort that its note names. Unless the quantity names an element, that atom can be of another element from one member to the next, as the one that binds comes first. Outside metals each face has its own zero, its vacuum level, so a change of binding energy between faces includes that of their potentials, and spectra wouldn't show it as it stands. Members can differ in their site and coverage, and their own records have the known errors."], "members": [{"member": "hydroxylated α-Al₂O₃(0001), with 15.3 bridging OH per nm²", "note": "1s of O in BuPO3H2 (which has no bond to the surface), bonded to H and P; counted from free BuPO3H2's O bonded to H and P; its sort is unchecked against measurements", "r²SCAN": -2.72, "HSE06": -2.73, "PBEsol": -2.74}, {"member": "α-cristobalite SiO₂(101) with 4.9 single silanols per nm²", "note": "1s of O in BuPO3H2 (which has no bond to the surface), bonded to H and P; counted from free BuPO3H2's O bonded to H and P; its sort is unchecked against measurements", "r²SCAN": -0.81, "HSE06": -0.79, "PBEsol": -0.85}, {"member": "hydroxylated anatase TiO₂(001), with 4.7 terminal OH per nm²", "note": "1s of O in BuPO3H2, bonded to H and P; the mean of 1 at -1.58 and 1 at -0.96 in r²SCAN; counted from free BuPO3H2's O bonded to H and P; its sort is unchecked against measurements", "r²SCAN": -1.27, "HSE06": -1.22, "PBEsol": -1.32}, {"member": "hydroxylated monoclinic ZrO₂(-111), with 4.5 bridging OH per nm²", "note": "1s of O in BuPO3H2, bonded to H and P; counted from free BuPO3H2's O bonded to H and P; its own record has a doubt; its sort is unchecked against measurements", "r²SCAN": -2.15, "HSE06": -2.15, "PBEsol": -2.18}, {"member": "hydroxylated monoclinic HfO₂(-111), with 2.3 terminal OH and 2.3 bridging OH per nm²", "note": "1s of O in BuPO3H2, bonded to H and P; the mean of 1 at -2.09 and 1 at -1.63 in r²SCAN; counted from free BuPO3H2's O bonded to H and P; its sort is unchecked against measurements", "r²SCAN": -1.86, "HSE06": -1.85, "PBEsol": -1.88}], "agreement": {"margin": 0.1, "all methods": {"on_each_member's_sign": {"agree": 5, "disagree": 0}, "on_each_pair's_order": {"agree": 10, "disagree": 0}}, "HSE06 against r²SCAN": {"on_each_member's_sign": {"agree": 5, "disagree": 0}, "on_each_pair's_order": {"agree": 10, "disagree": 0}, "mean_difference": 0.014, "mean_absolute_difference_as_percent_of_the_mean_size": 1.0, "mean_absolute_difference_in_changes_between_members_as_percent_of_their_mean_size": 3.0}, "PBEsol against r²SCAN": {"on_each_member's_sign": {"agree": 5, "disagree": 0}, "on_each_pair's_order": {"agree": 10, "disagree": 0}, "mean_difference": -0.032, "mean_absolute_difference_as_percent_of_the_mean_size": 1.8, "mean_absolute_difference_in_changes_between_members_as_percent_of_their_mean_size": 1.7}}}, {"quantity": "shift from free BuPO3H2's C bonded to 2 H and 2 C, in eV", "methods_and_checks": ["Plane-wave PAW DFT in VASP 6.6.1, as the difference of total energies with and without a core hole, corrected on a surface for the hole's periodic images. Each functional takes the same structure, which r²SCAN+rVV10 in our DFT code relaxed, mostly from a learned potential's proposal. Each element's binding energies are tied to one measured line, so the functionals' agreement on their size shows little, and it's their changes between members that test them. The runs have a frozen core, and on our test molecules r²SCAN's 2p shifts of Al, Si, P and S were on average 6 to 7% larger than all-electron PySCF's, by up to 0.6 eV, and some metals' were off by as large a share or more. A small shift whose initial- and final-state parts nearly cancel can be off by a larger one. A member with unlike atoms of an element gives the sort that its note names. Unless the quantity names an element, that atom can be of another element from one member to the next, as the one that binds comes first. Outside metals each face has its own zero, its vacuum level, so a change of binding energy between faces includes that of their potentials, and spectra wouldn't show it as it stands. Members can differ in their site and coverage, and their own records have the known errors."], "members": [{"member": "hydroxylated α-Al₂O₃(0001), with 15.3 bridging OH per nm²", "note": "1s of C in BuPO3H2 (which has no bond to the surface), bonded to 2 H and 2 C; counted from free BuPO3H2's C bonded to 2 H and 2 C (the mean of 2 such atoms, at 290.74 eV in r²SCAN, which lie from 290.71 to 290.77); its sort is unchecked against measurements", "r²SCAN": -0.96, "HSE06": -0.96, "PBEsol": -0.99}, {"member": "α-cristobalite SiO₂(101) with 4.9 single silanols per nm²", "note": "1s of C in BuPO3H2 (which has no bond to the surface), bonded to 2 H and 2 C; the mean of 1 at -0.37 and 1 at -0.10 in r²SCAN; counted from free BuPO3H2's C bonded to 2 H and 2 C (the one at 290.71 eV in r²SCAN, 1.52 and 1.52 Å from its heavy neighbours) and free BuPO3H2's C bonded to 2 H and 2 C (the one at 290.77 eV in r²SCAN, 1.52 and 1.53 Å from its heavy neighbours); its sort is unchecked against measurements", "r²SCAN": -0.23, "HSE06": -0.23, "PBEsol": -0.27}, {"member": "hydroxylated anatase TiO₂(001), with 4.7 terminal OH per nm²", "note": "1s of C in BuPO3H2, bonded to 2 H and 2 C; counted from free BuPO3H2's C bonded to 2 H and 2 C (the mean of 2 such atoms, at 290.74 eV in r²SCAN, which lie from 290.71 to 290.77); its sort is unchecked against measurements", "r²SCAN": -0.27, "HSE06": -0.23, "PBEsol": -0.33}, {"member": "hydroxylated monoclinic ZrO₂(-111), with 4.5 bridging OH per nm²", "note": "1s of C in BuPO3H2, bonded to 2 H and 2 C; counted from free BuPO3H2's C bonded to 2 H and 2 C (the mean of 2 such atoms, at 290.74 eV in r²SCAN, which lie from 290.71 to 290.77); its own record has a doubt; its sort is unchecked against measurements", "r²SCAN": -0.41, "HSE06": -0.39, "PBEsol": -0.45}, {"member": "hydroxylated monoclinic HfO₂(-111), with 2.3 terminal OH and 2.3 bridging OH per nm²", "note": "1s of C in BuPO3H2, bonded to 2 H and 2 C; the mean of 1 at -1.08 and 1 at -0.63 in r²SCAN; counted from free BuPO3H2's C bonded to 2 H and 2 C (the one at 290.71 eV in r²SCAN, 1.52 and 1.52 Å from its heavy neighbours) and free BuPO3H2's C bonded to 2 H and 2 C (the one at 290.77 eV in r²SCAN, 1.52 and 1.53 Å from its heavy neighbours); its sort is unchecked against measurements", "r²SCAN": -0.86, "HSE06": -0.85, "PBEsol": -0.91}], "agreement": {"margin": 0.1, "all methods": {"on_each_member's_sign": {"agree": 5, "disagree": 0}, "on_each_pair's_order": {"agree": 8, "disagree": 0, "too_close_to_tell": 2}}, "HSE06 against r²SCAN": {"on_each_member's_sign": {"agree": 5, "disagree": 0}, "on_each_pair's_order": {"agree": 8, "disagree": 0, "too_close_to_tell": 2}, "mean_difference": 0.014, "mean_absolute_difference_as_percent_of_the_mean_size": 2.6, "mean_absolute_difference_in_changes_between_members_as_percent_of_their_mean_size": 4.9}, "PBEsol against r²SCAN": {"on_each_member's_sign": {"agree": 5, "disagree": 0}, "on_each_pair's_order": {"agree": 8, "disagree": 0, "too_close_to_tell": 2}, "mean_difference": -0.044, "mean_absolute_difference_as_percent_of_the_mean_size": 8.1, "mean_absolute_difference_in_changes_between_members_as_percent_of_their_mean_size": 3.4}}}, {"quantity": "shift from free BuPO3H2's C bonded to 3 H and C, in eV", "methods_and_checks": ["Plane-wave PAW DFT in VASP 6.6.1, as the difference of total energies with and without a core hole, corrected on a surface for the hole's periodic images. Each functional takes the same structure, which r²SCAN+rVV10 in our DFT code relaxed, mostly from a learned potential's proposal. Each element's binding energies are tied to one measured line, so the functionals' agreement on their size shows little, and it's their changes between members that test them. The runs have a frozen core, and on our test molecules r²SCAN's 2p shifts of Al, Si, P and S were on average 6 to 7% larger than all-electron PySCF's, by up to 0.6 eV, and some metals' were off by as large a share or more. A small shift whose initial- and final-state parts nearly cancel can be off by a larger one. A member with unlike atoms of an element gives the sort that its note names. Unless the quantity names an element, that atom can be of another element from one member to the next, as the one that binds comes first. Outside metals each face has its own zero, its vacuum level, so a change of binding energy between faces includes that of their potentials, and spectra wouldn't show it as it stands. Members can differ in their site and coverage, and their own records have the known errors."], "members": [{"member": "hydroxylated α-Al₂O₃(0001), with 15.3 bridging OH per nm²", "note": "1s of C in BuPO3H2 (which has no bond to the surface), bonded to 3 H and C; counted from free BuPO3H2's C bonded to 3 H and C; its sort is unchecked against measurements", "r²SCAN": -0.81, "HSE06": -0.8, "PBEsol": -0.85}, {"member": "α-cristobalite SiO₂(101) with 4.9 single silanols per nm²", "note": "1s of C in BuPO3H2 (which has no bond to the surface), bonded to 3 H and C; counted from free BuPO3H2's C bonded to 3 H and C; its sort is unchecked against measurements", "r²SCAN": -0.28, "HSE06": -0.27, "PBEsol": -0.31}, {"member": "hydroxylated anatase TiO₂(001), with 4.7 terminal OH per nm²", "note": "1s of C in BuPO3H2, bonded to 3 H and C; counted from free BuPO3H2's C bonded to 3 H and C; its sort is unchecked against measurements", "r²SCAN": -0.33, "HSE06": -0.29, "PBEsol": -0.4}, {"member": "hydroxylated monoclinic ZrO₂(-111), with 4.5 bridging OH per nm²", "note": "1s of C in BuPO3H2, bonded to 3 H and C; counted from free BuPO3H2's C bonded to 3 H and C; its own record has a doubt; its sort is unchecked against measurements", "r²SCAN": -0.33, "HSE06": -0.3, "PBEsol": -0.37}, {"member": "hydroxylated monoclinic HfO₂(-111), with 2.3 terminal OH and 2.3 bridging OH per nm²", "note": "1s of C in BuPO3H2, bonded to 3 H and C; counted from free BuPO3H2's C bonded to 3 H and C; its sort is unchecked against measurements", "r²SCAN": -0.93, "HSE06": -0.92, "PBEsol": -1.0}], "agreement": {"margin": 0.1, "all methods": {"on_each_member's_sign": {"agree": 5, "disagree": 0}, "on_each_pair's_order": {"agree": 7, "disagree": 0, "too_close_to_tell": 3}}, "HSE06 against r²SCAN": {"on_each_member's_sign": {"agree": 5, "disagree": 0}, "on_each_pair's_order": {"agree": 7, "disagree": 0, "too_close_to_tell": 3}, "mean_difference": 0.02, "mean_absolute_difference_as_percent_of_the_mean_size": 3.7, "mean_absolute_difference_in_changes_between_members_as_percent_of_their_mean_size": 4.5}, "PBEsol against r²SCAN": {"on_each_member's_sign": {"agree": 5, "disagree": 0}, "on_each_pair's_order": {"agree": 7, "disagree": 0, "too_close_to_tell": 3}, "mean_difference": -0.05, "mean_absolute_difference_as_percent_of_the_mean_size": 9.3, "mean_absolute_difference_in_changes_between_members_as_percent_of_their_mean_size": 6.2}}}, {"quantity": "shift from the substrate's own line, of a surface atom that the species has changed, in eV", "methods_and_checks": ["Plane-wave PAW DFT in VASP 6.6.1, as the difference of total energies with and without a core hole, corrected on a surface for the hole's periodic images. Each functional takes the same structure, which r²SCAN+rVV10 in our DFT code relaxed, mostly from a learned potential's proposal. Each element's binding energies are tied to one measured line, so the functionals' agreement on their size shows little, and it's their changes between members that test them. The runs have a frozen core, and on our test molecules r²SCAN's 2p shifts of Al, Si, P and S were on average 6 to 7% larger than all-electron PySCF's, by up to 0.6 eV, and some metals' were off by as large a share or more. A small shift whose initial- and final-state parts nearly cancel can be off by a larger one. A member with unlike atoms of an element gives the sort that its note names. Unless the quantity names an element, that atom can be of another element from one member to the next, as the one that binds comes first. Outside metals each face has its own zero, its vacuum level, so a change of binding energy between faces includes that of their potentials, and spectra wouldn't show it as it stands. Members can differ in their site and coverage, and their own records have the known errors."], "members": [{"member": "hydroxylated anatase TiO₂(001), with 4.7 terminal OH per nm²", "note": "2p3/2 of surface Ti bonded to 5 O, and to O of the species; its sort is unchecked against measurements", "r²SCAN": 0.14, "HSE06": 0.15, "PBEsol": 0.14}, {"member": "hydroxylated monoclinic ZrO₂(-111), with 4.5 bridging OH per nm²", "note": "3d5/2 of surface Zr bonded to 6 O, and to O of the species; its own record has a doubt; its sort is unchecked against measurements", "r²SCAN": -0.1, "HSE06": -0.1, "PBEsol": -0.1}, {"member": "hydroxylated monoclinic HfO₂(-111), with 2.3 terminal OH and 2.3 bridging OH per nm²", "note": "4f7/2 of surface Hf bonded to 6 O, and to O of the species; its sort is unchecked against measurements", "r²SCAN": 0.12, "HSE06": 0.13, "PBEsol": 0.1}], "agreement": {"margin": 0.1, "all methods": {"on_each_member's_sign": {"agree": 1, "disagree": 0, "too_close_to_tell": 2}, "on_each_pair's_order": {"agree": 2, "disagree": 0, "too_close_to_tell": 1}}, "HSE06 against r²SCAN": {"on_each_member's_sign": {"agree": 2, "disagree": 0, "too_close_to_tell": 1}, "on_each_pair's_order": {"agree": 2, "disagree": 0, "too_close_to_tell": 1}, "mean_difference": 0.00667, "mean_absolute_difference_as_percent_of_the_mean_size": 5.6, "mean_absolute_difference_in_changes_between_members_as_percent_of_their_mean_size": 4.2}, "PBEsol against r²SCAN": {"on_each_member's_sign": {"agree": 1, "disagree": 0, "too_close_to_tell": 2}, "on_each_pair's_order": {"agree": 2, "disagree": 0, "too_close_to_tell": 1}, "mean_difference": -0.00667, "mean_absolute_difference_as_percent_of_the_mean_size": 5.6, "mean_absolute_difference_in_changes_between_members_as_percent_of_their_mean_size": 8.3}}}]}